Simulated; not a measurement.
{"formula": "LiMnNiGe", "space_group": "F-43m", "property": "optical response and colour of a metal", "method": {"name": "r²SCAN", "program": "dft", "known_error": "In our tests on 21 metals, its reflectance near 633 nm missed the measured one by 4 percentage points in the median, but by 19 to 28 in copper, TiN and AuAl₂, and in an earlier test by 38 in VN."}, "notes": ["The spectrum is that of independent particles, without local fields or spin–orbit coupling. The free electrons' damping isn't calculated, but taken as 0.1 eV. The transitions between bands are smeared by 0.1 eV, and their lifetimes, which would smooth peaks and dips, are left out.", "A reflectance is a flat surface's at normal incidence, and the colour is that of its mirror reflection in daylight. They and ε are means over polarisations. The film is free-standing and has that mean ε, and the sunlight is AM1.5G. The sphere is far smaller than the wavelength, and a value for a range is a mean over photon energy. The dip is the lowest clear local minimum from 390 to 750 nm, and its place is only rough.", "These are the figures of the magnetic order that is given, and can change much with that order. The plasma energy and colour can be far off if the moments are false.", "The lowest plasmon is taken as the first energy at which ε₁ rises through zero with an ε₂ under 2, or under 5 if that zero is sharp. The strongest peak of energy loss can lie far higher.", "The remaining notes are on the crystal's structure and ground state.", "r²SCAN can give a metal moments that are too large, or that the real one lacks, and can choose the wrong order."], "values": {"unscreened_plasma_energy_of_free_electrons_eV": 5.32, "lowest_plasmon_eV": 1.27, "interband_onset_eV": null, "width_of_clear_window_above_plasmon_eV": 0.0, "reflectance_percent": {"450 nm": 41, "550 nm": 43, "633 nm": 39, "650 nm": 39}, "permittivity_at_633_nm": {"ε1": 8.8, "ε2": 11}, "dip_in_reflectance": {"wavelength_nm": 450, "reflectance_percent": 41}, "interband_ε2": {"0.5 eV": 21, "0.75 eV": 7.8, "1 eV": 3.2, "1.25 eV": 2.1, "1.5 eV": 8.7, "2 eV": 11, "3 eV": 15, "5 eV": 12}, "colour_CIELAB": {"L*": 72, "a*": -8, "b*": 0, "C*": 8}, "sunlight_absorbed_by_an_opaque_piece_percent": 50, "daylight_through_a_10_nm_film_percent": 29, "absorption_of_a_small_sphere_in_water_um2_per_um3": {"400 to 700 nm": 12, "700 to 1350 nm": 11}, "mean_interband_ε2_from_800_to_2500_nm": 7.1}, "structure": {"cell": {"a": 5.814}, "sites": [["Li", "4a", 0, 0, 0], ["Mn", "4c", 0.25, 0.25, 0.25], ["Ni", "4b", 0.5, 0.5, 0.5], ["Ge", "4d", 0.75, 0.75, 0.75]], "relaxed_in": "r²SCAN", "starting_structure": "a calculated one from the Open Quantum Materials Database"}, "ground_state": {"method": "r²SCAN", "program": "dft", "energy_above_hull_meV_per_atom": 8, "magnetic_order": "ferromagnetic"}, "notes_on_the_results": {"notes": ["With the transitions between bands, the lowest plasmon lies at 1.27 eV, where the mean ε₁ rises through zero and ε₂, with the free electrons' part, is 3.6. With such a loss a zero counts only if its width is under a fifth of its energy, and this one's width is 0.13 eV, which depends on the assumed damping.", "Up to 8 eV, the mean ε₂ of the transitions between bands has local peaks of 21 at 2.4 eV, 15 at 3.1 eV and 18 at 3.9 eV. It is already over 1 at 0.3 eV, the lowest energy that is looked at, so no onset is given. It is over 1 at the plasmon, so no clear window, in which it would stay under 1, opens there.", "Between 0.5 and 5 eV, a small sphere of it in water absorbs with its most prominent peak at 1.21 eV, where its cross-section for each volume is 35 μm² per μm³ and ε is −3.5 + 3.7i. By 5 eV that cross-section has risen further, to 42. The sphere's plasmon needs ε₁ near −3.5 and a small ε₂."]}, "run_times": {"this_property": ["r²SCAN single point with independent-particle optics (4 atoms, 16×16×16 k-mesh, 55 bands, k·p interpolation between the k-points, spin-polarised): 82 s on 4 vCPUs (Intel Xeon)."]}}